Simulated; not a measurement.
{"formula": "PdSi", "space_group": "P4/nmm", "property": "relaxed structure and formation energy", "method": {"name": "r²SCAN", "program": "dft", "known_error": "On alloys and other crystals with few anions or none in our tests, it missed measured formation enthalpies by 0.05 eV per atom and volumes by 1.5% on average. Its competing phases and elements may have used one too. Put on one zero, their energies agreed within 0.13 meV per atom in nine of ten, but about one magnetic run in fifty ended in another state."}, "notes": ["A learned potential took the relaxation's first steps, and DFT finished it. No distortion of lower symmetry was looked for, except any that an order of spins or orbitals brings, so the crystal may be unstable against one.", "The hull is built from a list of measured and predicted phases of these elements, in the same method. Most of those were relaxed by a learned potential and then loosely by DFT, which in a few left the potential's cell as it was.", "In our tests the cohesive energies of 22 transition metals missed by 0.4 eV per atom on average, and a compound carries its elements' errors in proportion.", "The states at the Fermi level are averaged over about 0.1 eV.", "The formation energy is relative to fcc Pd (ferromagnetic in r²SCAN, unlike the real metal; the moments lower it by about 10 meV per atom) and diamond Si."], "values": {"formation_energy_eV_per_atom": -0.452, "energy_above_hull_meV_per_atom": 60, "cohesive_energy_eV_per_atom": 4.84, "band_gap_eV": 0.0, "states_at_fermi_level_per_eV_per_atom": 0.23, "unenhanced_sommerfeld_coefficient_mJ_per_K2_per_mol_of_atoms": 0.54, "density_g_per_cm3": 7.86, "volume_Å3_per_atom": 14.2, "magnetic_order": "none", "dimensions_of_bonding": 3, "is_polar": false, "nearest_neighbours_Å": {"Pd–Si": 2.45}, "neighbours": {"Pd": "6 Si (1 at 2.45 and 5 at 2.54 Å) and 4 Pd at 2.91 Å", "Si": "6 Pd (1 at 2.45 and 5 at 2.54 Å) and 4 Si at 2.86 Å"}, "lowest_mixture_of_other_formulas": [{"formula": "Pd2Si", "space_group": "P-62m", "share_of_atoms": 0.75, "formation_energy_eV_per_atom": -0.683, "structure_is_from": "the Materials Project"}, {"formula": "Si", "share_of_atoms": 0.25}], "energy_above_that_mixture_meV_per_atom": 60}, "measured": ["Measured on PdSi (B31, Pnma): band gap 0 eV (a metal, no gap).", "Measured on PdSi (Pnma): density 7.69 g/cm³.", "Measured on PdSi (MnP type, Pnma): density 7.62 g/cm³ (X-ray density).", "Measured on PdSi (MnP type, Pnma): density 7.76 g/cm³.", "Measured on PdSi (Pnma): formation enthalpy -57.8 kJ/mol, or -0.3 eV/atom.", "Measured on PdSi (Pnma): formation enthalpy -57.7 kJ/mol (298 K).", "Measured on PdSi (Pnma): formation enthalpy -57.8 kJ/mol.", "Measured on SiPd (Pnma): volume 14.65 Å³/atom (diffraction)."], "structure": {"origin_choice": 2, "cell": {"a": 3.376, "c": 4.985}, "sites": [["Pd", "2c", 0.25, 0.25, 0.1666], ["Si", "2c", 0.25, 0.25, 0.6577]], "relaxed_in": "r²SCAN", "before_relaxation": {"source": "a calculated one from the Alexandria database", "space_group": "P4/nmm", "origin_choice": 2, "cell": {"a": 3.382, "c": 5.075}, "sites": [["Pd", "2c", 0.25, 0.25, 0.1682], ["Si", "2c", 0.25, 0.25, 0.6584]]}}, "notes_on_the_results": {"notes": ["Another structure of this formula, a measured one (COD 1527349) in space group Pnma, lies 56 meV per atom below the crystal. That structure has a formation energy of −0.508 eV per atom and 14.8 Å³ per atom, and is listed with 8 atoms in its primitive cell. On its own mesh of k-points, that structure's gap is zero in r²SCAN.", "No lower state came from starting with parallel spins."]}, "run_times": {"relaxation_and_ground_state": ["The learned potential PET-MAD, first guess at the structure, which DFT may not use (4 atoms): 9 s on 4 vCPUs (AMD EPYC).", "r²SCAN single point, 4 runs (4 atoms): from 5 s (150 k-points, spin-polarised) to 9 s (576 k-points, spin-polarised, light settings) on 4 vCPUs (AMD EPYC), summing to 27 s.", "r²SCAN relaxation (4 atoms, 640 k-points, 6 steps): 11 s on 4 vCPUs (AMD EPYC).", "r²SCAN relaxation (4 atoms, 3,528 k-points, 5 steps): 9 s on 16 vCPUs (AMD EPYC).", "r²SCAN single point with band energies (4 atoms, 768 k-points, bands at 333 k-points): 11 s on 4 vCPUs (AMD EPYC).", "Together these used 6.3 vCPU-minutes."]}}